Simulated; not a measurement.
{"formula": "MgS2O7", "space_group": "P-1", "property": "point defect", "of": {"defect": "Li on Mg's site", "site": ["Mg", "1a", 0, 0, 0]}, "method": {"name": "DD-RSH-CAM supercell at one k-point, with the atoms held where r²SCAN left them after a search in PBEsol, and corrected for its size", "program": "VASP 6.6.1, with our DFT code for the band gap and the permittivities, and pydefect 0.10.1 for the correction", "known_error": "Four deep acceptors' levels were 0.4 to 1.2 eV deeper than measured."}, "notes": ["Charges from +1 to −1 were calculated, in a supercell of 60 atoms whose images lie 9.6 Å apart. There, at one mean-value k-point, away from Γ, VASP relaxed nine defect structures with PBEsol, and then, with r²SCAN, the best at each charge that the defect held. A relaxation stops, often at its first step in the second functional, once it is predicted to gain under 4 meV more in the first or 8 meV in the second, and that gain is counted. One that runs out of steps may have up to 50 meV left. The size correction (after Kumagai and Oba) uses a static permittivity of 3.8 to 5.1 by axis. Of two sites it is on the one that is lowest at a charge of −1, by 0.10 eV in PBEsol. Its other charges were started only there, and on another site its levels may differ.", "Only the nearest neighbours are listed, so longer bonds may be left out.", "In our tests on nine oxides of Zn, Cd or main-group metals, DD-RSH-CAM's gap was always wider than the measured one, by 0.7 eV on average. So this gap may be too wide, and levels may lie nearer one edge or both than is given.", "The remaining notes are on the crystal's structure and ground state.", "The gap in r²SCAN is typically 20 to 30% too narrow, by our tests."], "caution": "Some of these results are doubtful; see the notes after them.", "values": {"host_band_gap_eV": 11.44, "stable_charges": [0, -1], "further_charges_may_be_stable": true, "transition_levels": [{"charges": "0/-1", "above_valence_band_eV": 3.14, "below_conduction_band_eV": 8.3}]}, "structure": {"cell": {"a": 4.912, "b": 6.978, "c": 8.241, "alpha": 92.39, "beta": 94.72, "gamma": 105.92}, "sites": [["Mg", "1a", 0, 0, 0], ["Mg", "1h", 0.5, 0.5, 0.5], ["S", "2i", 0.0032, 0.6427, 0.2661], ["S", "2i", 0.3689, 0.7506, 0.811], ["O", "2i", 0.0885, 0.8072, 0.1643], ["O", "2i", 0.1597, 0.3208, 0.6034], ["O", "2i", 0.159, 0.8596, 0.8199], ["O", "2i", 0.2175, 0.5245, 0.8624], ["O", "2i", 0.2308, 0.5571, 0.3155], ["O", "2i", 0.3969, 0.1894, 0.0633], ["O", "2i", 0.4464, 0.7294, 0.6469]], "relaxed_in": "r²SCAN", "starting_structure": "a calculated one from the Materials Project"}, "ground_state": {"method": "r²SCAN", "program": "our DFT code", "energy_above_hull_meV_per_atom": 0, "magnetic_order": "none"}, "notes_on_the_results": {"notes": ["VASP then ran DD-RSH-CAM on two of the defect's structures and on the perfect cell, with the atoms held. Those are the states that were stable in r²SCAN or might become so, and the hybrid hasn't tested any other charge. The valence-band top is the perfect cell's highest level, moved by r²SCAN's step from its k-point to the true top, and the gap of 11.4 eV is DD-RSH-CAM's by our DFT code. DD-RSH-CAM's share of exact exchange falls from 100% at short range to 45% at long range, which is the inverse of the crystal's electronic permittivity, and is half way between at 0.3 Å.", "As the Fermi level rises through the gap, the defect's charge goes from 0 to −1. (0/−1) lies 3.14 eV above the valence-band top and 8.30 eV below the conduction-band bottom. No positive state was found to be stable in the gap (but no starting structure put a second hole into the first one's distortion).", "Counting from the valence-band top, the study from r²SCAN's energies, in HSE06's gap of 7.9 eV, has (0/−1) at 2.09 eV. That puts (0/−1) 5.77 eV below HSE06's conduction-band bottom. That study's energy at a charge of 0 isn't plain r²SCAN's, whose self-interaction tends to spread a carrier. The trapped hole's energy is taken from its orbital, as calculated in the same structure without that carrier.", "At a charge of −1, it has 6 O at 2.04 to 2.11 Å, where Mg had 6 O at 2.05 Å. At a charge of 0, with one unpaired electron and 76% of the atoms' spin on one O, it has 5 O at 1.92 to 2.08 Å, where Mg had 6 O at 2.05 Å (of which 1 O is now 2.45 Å away), and lies 0.3 Å off the site.", "At a charge of 0, DD-RSH-CAM leaves a force of 2.8 eV/Å, net of any in the perfect cell, on an atom, so that state might gain up to some tenths of an eV by relaxing. With self-interaction taken out, the study in r²SCAN traps a hole 2.09 eV from the valence-band top, at a charge of 0. Methods can differ by half an eV or more on such a carrier, even on one structure."]}, "run_times": {"this_property": ["Our DFT code, r²SCAN DFPT permittivity and Born charges with their ground state (20 atoms, 40 k-points, further k-points of its own for the field's response): 28 s on 16 vCPUs (Intel Xeon).", "Our DFT code, RPA@r²SCAN dielectric matrix at one q-point with its ground state (20 atoms, 4 k-points, 1,127 empty bands, 150 eV screening cutoff): 20 s on 16 vCPUs (AMD EPYC).", "Our DFT code, DD-RSH-CAM single point (20 atoms, 24 k-points): 68 s on 16 vCPUs (AMD EPYC).", "Our DFT code, r²SCAN single point (20 atoms, 40 k-points): 12 s on 4 vCPUs (Intel Xeon 6975P-C).", "Our DFT code, HSE06 single point (20 atoms, 24 k-points): 55 s on 16 vCPUs (Intel Xeon).", "Our DFT code, r²SCAN single point with band energies (20 atoms, 72 k-points, bands at 4 k-points): 14 s on 4 vCPUs (AMD EPYC 9R45).", "Our DFT code, r²SCAN DFPT Γ-point phonons, permittivity and Born charges with their ground state (20 atoms, 40 k-points, further k-points of its own for the field's response): 4 s on one H100 GPU.", "pydefect, finite-size charge corrections, 16 runs: 1 to 5 s each on 4 vCPUs, summing to 37 s.", "Its runs, timed or not, include those on the perfect crystal, and the semilocal search for the defect's structures."]}}